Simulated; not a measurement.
{"formula": "V2CrFe", "space_group": "Fm-3m", "property": "magnetic moments under pressure", "method": {"name": "r²SCAN, from cells of slightly less and more volume with the shape and atoms relaxed, at 0 K", "program": "dft", "known_error": "In our tests of r²SCAN on three strongly magnetic metals, the net moment's fall with pressure was within 12% of the measured one in two of them, but three times too small in YFe₂, and in 29 crystals whose d ln m/d ln V was 1 or more, another meta-GGA found no magnetic order in half, and typically differed by a factor of two in the rest."}, "notes": ["r²SCAN can give V, Cr or Mn moments that are too large, or that the real metal lacks, and may then make it far too soft. In one test, on ten metals in which a third or more of the atoms were of those elements and had at least 1 μB, three bulk moduli were 24 to 43% below the measured ones, and the rest within 18%.", "The remaining notes are on the crystal's structure and ground state.", "r²SCAN puts the magnetic metals Cr, Fe and Co too low in energy beside many of their compounds, so one that has been made can seem unstable, most of all where that element is among its competing phases.", "r²SCAN can give a metal moments that are too large, or that the real one lacks, and can choose the wrong order."], "values": {"log_moment_slope_with_log_volume": 3.05, "hydrostatic_bulk_modulus_GPa": 111}, "structure": {"cell": {"a": 5.881}, "sites": [["V", "8c", 0.25, 0.25, 0.25], ["Cr", "4a", 0, 0, 0], ["Fe", "4b", 0.5, 0.5, 0.5]], "relaxed_in": "r²SCAN", "starting_structure": "a calculated one from the Open Quantum Materials Database"}, "ground_state": {"method": "r²SCAN", "program": "dft", "energy_above_hull_meV_per_atom": 8, "magnetic_order": "ferrimagnetic"}, "notes_on_the_results": {"notes": ["With 2% less and more volume (steps of 0.02 in ln V), and the shape and atoms relaxed, in the same magnetic order, the pressure changes by +2.28 and −2.16 GPa, which is a bulk modulus of 111 GPa.", "The integral of the spin density's size, which is 1.95 μB per atom, changes by −6.42% when squeezed and by +5.76% when stretched, so d ln m/d ln V is 3.05. The net moment changes by −0.007 and +0.005 μB per formula unit."]}, "run_times": {"this_property": ["r²SCAN relaxation in a fixed cell, 3 runs (4 atoms, 16×16×16 k-mesh, spin-polarised, 1 step): 5 to 8 s each on 16 vCPUs (AMD EPYC), summing to 19 s."]}}